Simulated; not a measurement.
{"step": "Si(CH3)(N(C(CH3)(NCH(CH3)2))(CH(CH3)2))* → SiN(C(CH3)(NCH(CH3)2))(CH(CH3)2)* + CH3*", "face": "Co(0001)", "about": "Part of a network of reactions for the thermal atomic layer deposition of Co on itself. The slab was cut from the crystal at rev-vdW-DF2's lattice (a = 2.478, c = 4.003 Å), and is 6.0 Å thick, with its lowest 50% of atoms held. It's a magnet in rev-vdW-DF2, with up to 1.7 μB on an atom, and the learned potentials that proposed its structures take no spin. In rev-vdW-DF2's tests of this slab with Cl, CO and an adatom, a finer k-mesh than the energies' moved an energy of adsorption by up to 0.02 eV (1.2%), a wider cell (where the site was the same) by 0.01 eV (0.7%), and more held layers by 0.02 eV (0.9%), where the percentages are of those energies' mean size. r²SCAN+rVV10 makes the clean slab a stronger magnet than rev-vdW-DF2 does (1.80 μB an atom against 1.67), and can stand apart on it: counted from CH₄ and H₂, it puts a C atom 0.67 eV higher, against at most 0.13 on the pure metals without spin.", "method": "Plane-wave PAW DFT in our DFT code. rev-vdW-DF2 made the structures and vibrations, from starts that learned potentials proposed, and r²SCAN+rVV10, optB88-vdW and RPBE are single points on those structures. optB88-vdW is close kin to rev-vdW-DF2, so their agreement shows little, and RPBE has no dispersion, so it binds large fragments too weakly. A star marks what is adsorbed. Each fragment is alone in its cell on a clean face, where a film that grows is crowded and rough. Energies are electronic, with no zero-point energy unless they say so. The slab is Co100, with its lowest 50 atoms held, in a cell of 1.33 nm² by 25 Å, with a dipole correction. Its k-mesh is 2×2 shifted for structures and 2×2 shifted for energies, which are extrapolated from a Gaussian smearing of 0.2 eV. Each energy had a search for lower electronic states. rev-vdW-DF2's also tested for a magnet, and the other methods have spin only where it found one. Wavenumbers are with the slab held still, so by the reduced mass the stretch of a bond to one of its atoms is too low, by up to about half where that atom is much the lighter. Reactants and products are each at their lowest found, and apart, from runs that aren't among those timed here. Atoms count as bonded within 1.22 times the sum of their covalent radii plus 0.1 Å, and hollows of different stacking aren't told apart.", "search": "The learned potential PET-MAD began 18 scans and 40 guesses with the bonds half made, and refined the lowest, which it also tried at 24 other places. Another learned potential climbed from 32 copies of the lowest tops. DFT tried 2 of the lowest paths, and a lower one may exist. Moves between sites and conformers are taken to be faster than the step. One calculator jumped between all these structures, which is the likely cause of any warning on its trajectory's energy.", "known_errors": ["Against 15 barriers of small molecules on Ru, Rh, Ir and NiAl, derived from measurements (three are those of functionals that match molecular beams, one of them RPBE), the mean absolute error was 0.41 eV (46% of the mean size) in rev-vdW-DF2, 0.50 (55%) in r²SCAN+rVV10, 0.35 (39%) in optB88-vdW and 0.16 (18%) in RPBE. On average rev-vdW-DF2 put the 7 from the gas 0.56 eV (77%) too low, the 5 splittings on the surface 0.29 eV (31%) too low and the 3 recombinations 0.28 eV (22%) too high. In rev-vdW-DF2, 29 differences between them of over 0.2 eV (0.87 on average) were 58% off, and 86% had the right sign. So rev-vdW-DF2 missed our pass mark (0.2 eV and 25%, with differences under 50% off and 85% right in sign). RPBE met it. Trends between faces are barely tested. No measured case had a halogen, a precursor or a large ligand, or was on Mo or a silicide.", "A random 162 steps were searched again on PET-MAD alone, about three times as hard and from another seed. In rev-vdW-DF2 its top was over 0.1 eV lower (about 14% of a typical barrier) in 24, and that much higher in 11. Only 10 of the lower ones were converged saddles that lead to the products, and those were at most 0.5 eV lower.", "As a test of the program alone, VASP made r²SCAN+rVV10 single points on the same structures for 1099 steps of smaller fragments without spin. Its barriers differed from our DFT code's by a mean 0.004 eV (0.6% of their mean size), and by at most 0.03."], "outcome": "The top is a saddle that was converged on DFT's forces, with a negative curvature along its mode. DFT relaxations from its two sides gave the structures before and after it. Those could stop at 0.05 eV/Å, so either may be a shelf and no true minimum.", "top_above_the_reactants_eV": {"r²SCAN+rVV10": 1.98, "optB88-vdW": 1.71, "RPBE": 2.01}, "reaction_energy_eV": {"rev-vdW-DF2": 0.22, "r²SCAN+rVV10": 0.07, "optB88-vdW": 0.3, "RPBE": -0.07, "range": "0.37 eV, 224% of their mean size (0.23 eV without RPBE)", "signs": "differ, but only by RPBE's"}, "rates": {"about": "By transition-state theory, at kT/h over the highest in free energy of the top and the two sides, with no tunnelling, diffusion or count of equivalent paths. Where two fragments meet, a constant is per site, and is to be multiplied by both coverages. The adsorbate's atoms vibrate harmonically on a rigid slab, with imaginary modes and those under 50 cm⁻¹ raised to that, which understates the entropy of what is loosely bound.", "°C": [200, 300, 400], "forward": {"rev-vdW-DF2_zero_point_change_to_the_top_eV": -0.09, "rev-vdW-DF2_prefactor_over_the_top_at_300_°C_per_s": "1.6e+12", "log10_rate_constant_per_s": {"rev-vdW-DF2": [-3.9, -1.1, 0.9], "r²SCAN+rVV10": [-8.0, -4.4, -1.9], "optB88-vdW": [-5.1, -2.1, 0.1], "RPBE": [-8.3, -4.7, -2.2], "range": [4.4, 3.6, 3.1], "range_without_RPBE": [4.1, 3.3, 2.8]}}, "backward": {"rev-vdW-DF2_zero_point_change_to_the_top_eV": -0.04, "rev-vdW-DF2_prefactor_over_the_top_at_300_°C_per_s": "1.4e+12", "log10_rate_constant_per_s": {"rev-vdW-DF2": [-2.1, 0.4, 2.2], "r²SCAN+rVV10": [-7.8, -4.3, -1.9], "optB88-vdW": [-2.5, 0.1, 1.9], "RPBE": [-9.5, -5.7, -3.1], "range": [7.4, 6.1, 5.3], "range_without_RPBE": [5.7, 4.7, 4.1]}}}, "in_rev-vdW-DF2": {"apart": {"Si(CH3)(N(C(CH3)(NCH(CH3)2))(CH(CH3)2))*": "Si to 3 Co; N to 1 Co (×2)", "CH3*": "C to 3 Co", "SiN(C(CH3)(NCH(CH3)2))(CH(CH3)2)*": "N to 1 Co; Si to 4 Co"}, "along_the_path": {"before": {"eV_against_the_top_on_the_structures_mesh": -1.47, "parting_C1–Si5_Å": 1.89, "bonded": "Si to 4 Co; N to 1 Co; C to 1 Co; N to 2 Co"}, "top": {"eV_against_the_top_on_the_structures_mesh": 0.0, "parting_C1–Si5_Å": 2.59, "bonded": "C to 1 Co (×2); Si to 3 Co; N to 2 Co"}, "after": {"eV_against_the_top_on_the_structures_mesh": -0.76, "parting_C1–Si5_Å": 3.69, "bonded": "C to 3 Co; Si to 4 Co; N to 1 Co; C to 1 Co; N to 2 Co"}}, "at_the_top": {"bonds_to_the_slab_Å": {"C1–Co(s)": [2.08], "Si5–Co(s)": [2.13, 2.16, 2.21], "C7–Co(s)": [2.26], "N12–Co(s)": [1.97, 2.01]}, "own_bonds_Å": {"Si5–N6": 1.76, "N6–C7": 1.44, "C7–C8": 1.52, "C7–N12": 1.44, "N12–C13": 1.51, "C13–C15": 1.52, "C13–C19": 1.53, "N6–C23": 1.48, "C23–C25": 1.53, "C23–C29": 1.53}, "bader_charge_e": 0.03, "bader_charges_e": {"C1": -0.29, "Si5": 1.38, "N6": -1.37, "C7": 0.55, "C8": 0.02, "N12": -0.99, "C13": 0.3, "C15": 0.02, "C19": 0.01, "C23": 0.35, "C25": 0.03, "C29": 0.0}, "work_function_eV": {"clean": 5.22, "with_it": 3.88}, "d_band_centre_of_the_bonded_atoms_when_clean_eV": -1.39, "moment_of_the_cell_μB": {"clean": 165.6, "with_it": 161.7}, "largest_move_of_a_slab_atom_Å": 0.25, "wavenumbers_cm-1": "180i 56 71 80 82 95 102 137 159 171 184 192 205 232 242 247 257 269 273 278 295 319 328 343 371 387 407 421 440 467 584 618 642 647 673 762 790 863 882 885 901 915 923 928 975 1003 1083 1096 1104 1112 1138 1140 1157 1182 1183 1228 1291 1314 1335 1339 1348 1351 1356 1358 1368 1394 1403 1412 1424 1424 1428 1433 1440 1445 1449 1454 2641 2817 2854 2903 2916 2925 2932 2939 2943 2945 2971 2988 2994 3000 3007 3010 3013 3013 3028 3034", "structure_Å": "C1 0.00 0.00 2.16; H2 -1.04 0.38 2.21; H3 0.00 -1.08 2.37; H4 0.48 0.48 3.04; Si5 2.29 1.02 1.52; N6 3.21 1.73 2.85; C7 3.74 2.92 2.24; C8 4.90 3.59 2.96; H9 4.65 3.79 4.02; H10 5.80 2.97 2.93; H11 5.12 4.55 2.47; N12 2.70 3.73 1.67; C13 1.74 4.44 2.59; H14 1.04 4.98 1.89; C15 0.85 3.55 3.45; H16 0.08 4.18 3.94; H17 0.32 2.81 2.84; H18 1.41 3.03 4.24; C19 2.41 5.54 3.42; H20 1.63 6.20 3.83; H21 2.99 5.13 4.26; H22 3.07 6.15 2.79; C23 3.94 0.98 3.89; H24 5.02 1.13 3.73; C25 3.56 1.47 5.29; H26 3.70 2.56 5.40; H27 4.18 0.97 6.05; H28 2.51 1.24 5.50; C29 3.66 -0.52 3.77; H30 4.03 -0.93 2.82; H31 4.16 -1.06 4.59; H32 2.58 -0.73 3.85; Co(s) 0.69 0.34 0.23; Co(s) 3.40 0.27 -0.13; Co(s) 2.00 2.68 0.10; Co(s) 4.51 2.49 0.16; Co(s) 3.28 4.70 0.07"}}, "notes": ["Whatever has over nine atoms other than H is in a wider cell than the rest. Each energy is taken against its own cell's clean slab."], "doubts": ["Some of these results are doubtful; see the notes after them."], "notes_on_the_results": {"doubts": ["SiN(C(CH3)(NCH(CH3)2))(CH(CH3)2)* changes the cell's moment by -1.9 μB in rev-vdW-DF2, but by +0.8 in r²SCAN+rVV10, so their magnetic states may differ.", "The top changes the cell's moment by -3.9 μB in rev-vdW-DF2, but by -0.8 in r²SCAN+rVV10, so their magnetic states may differ."]}, "run_times": ["a search for a fragment's poses with the learned potential PET-MAD (132 atoms): 2,490 s on 16 vCPUs (Intel Xeon).", "a search for a step's saddles with the learned potential PET-MAD (132 atoms): 2,542 s on 16 vCPUs (Intel Xeon).", "rev-vdW-DF2 search for a saddle and its ends in our DFT code, with the learned potential PET-MAD choosing the steps, 2 runs (132 atoms): 4,662 to 6,218 s each on 16 vCPUs (AMD EPYC, Intel Xeon).", "rev-vdW-DF2 relaxation of a slab in our DFT code (100 atoms): 225 s on 16 vCPUs (AMD EPYC).", "rev-vdW-DF2 single point on a slab in our DFT code, with a search for lower electronic states, 3 runs (100 to 132 atoms): 552 to 1,191 s each on 16 vCPUs (Intel Xeon).", "r²SCAN+rVV10 single point on a slab in our DFT code, with a search for lower electronic states, 2 runs (100 to 132 atoms): 836 to 889 s each on 16 vCPUs (Intel Xeon).", "optB88-vdW single point on a slab in our DFT code, with a search for lower electronic states, 2 runs (100 to 132 atoms): 289 to 485 s each on 16 vCPUs (AMD EPYC, Intel Xeon).", "RPBE single point on a slab in our DFT code, with a search for lower electronic states, 2 runs (100 to 132 atoms): 297 to 387 s each on 16 vCPUs (AMD EPYC).", "searches for saddles and their ends with a learned potential, and not DFT (132 atoms): 54 s on one shared H100.", "rev-vdW-DF2 force constants of an adsorbate by finite differences in our DFT code, 6 runs (132 atoms): 1,857 to 5,736 s each on 16 vCPUs (AMD EPYC, Intel Xeon)."]}